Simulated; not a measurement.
{"formula": "CuMg2GaSe4", "space_group": "I-42m", "property": "refractive index and optical absorption", "method": {"name": "r²SCAN by independent particles, moved to HSE06's gap, without excitons, local fields, phonons or spin–orbit coupling", "program": "dft", "known_error": "In our tests on 54 crystals with direct gaps over 1.2 eV, it missed the refractive index measured below the gap by 3% on average, while Abbe numbers were about a quarter too high, and absorption near the edge was often only half the measured."}, "notes": ["The onsets share the error of HSE06's gap. In our tests on 80 compounds of Cu or Ag, HSE06 missed the measured gap by 0.35 eV on average, and was usually too narrow.", "The remaining notes are on the crystal's structure and ground state.", "r²SCAN puts Cu's and Ag's filled d levels too high, so such a compound's gap is typically 0.6 to 1.1 eV too narrow, and can close."], "values": {"refractive_index_at_long_wavelengths": 2.38, "electronic_permittivity": 5.67, "refractive_index_at_589_nm": 2.6, "refractive_index_at_589_nm_by_polarisation": {"across c": 2.64, "along c": 2.53}, "birefringence_at_long_wavelengths": 0.072, "birefringence_at_589_nm": 0.106, "abbe_number": null, "onset_of_direct_absorption_at_1_per_μm_eV": 2.3, "onset_above_band_gap_eV": 0.09, "onset_of_direct_absorption_at_10_per_μm_eV": 2.99, "direct_absorption_at_589_nm_per_μm": 0, "efficiency_of_an_ideal_solar_cell_0.5_μm_thick_by_direct_absorption_percent": 16.0}, "structure": {"cell": {"a": 5.778, "c": 11.507}, "sites": [["Cu", "2a", 0, 0, 0], ["Mg", "4d", 0, 0.5, 0.25], ["Ga", "2b", 0, 0, 0.5], ["Se", "8i", 0.2483, 0.2483, 0.3837]], "relaxed_in": "r²SCAN", "starting_structure": "a calculated one, made by putting other elements into a structure from the Materials Project or the Crystallography Open Database and relaxing it with the learned potential PET-OMat"}, "ground_state": {"method": "r²SCAN", "program": "dft", "energy_above_hull_meV_per_atom": 30, "magnetic_order": "none"}, "notes_on_the_results": {"notes": ["Every transition is moved up by 0.78 eV, which makes the least direct gap 2.21 eV, as in HSE06. That is also its band gap.", "The transition across r²SCAN's least direct gap, at Γ, is allowed: its Kane energy 2|p|²/m is 1.54 eV, as a mean over polarisations (0.00 across c and 4.6 along c). Another strong transition lies only 0.09 eV higher, and isn't counted.", "Some polarisation reaches 1 per μm at 2.24 eV, and at 2.32 eV all of them do, a spread of 0.08 eV. By axis, it is first reached at 2.32 eV across c and 2.24 eV along c.", "Up to 9 eV, the mean ε₂, smoothed, has peaks of 5.5 at 3.4 eV and 12 at 7.3 eV.", "The mean index rises by 0.2080 from 656 to 486 nm, for an Abbe number of 7.7, which doesn't count, since the crystal absorbs at or near those wavelengths.", "Sunlight (AM1.5G) offers 10.4 mA/cm² above the band gap of 2.21 eV, of which a film 500 nm thick on a mirror, with no reflection at its front, absorbs 9.1. With only the radiative loss of a perfect absorber with that gap, a film's efficiency would be 16.0%."]}, "run_times": {"this_property": ["HSE06 single point with band energies (8 atoms, 75 k-points, bands at 2 k-points): 32 s on 16 vCPUs (AMD EPYC).", "r²SCAN single point with independent-particle optics, 2 runs (8 atoms, 5×5×5 k-mesh): 19 s (1 k-point for the optics, 13 empty bands) and 1.9 min (36 empty bands) on 4 vCPUs (AMD EPYC).", "Together these used 17 vCPU-minutes."]}}